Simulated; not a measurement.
{"formula": "CaCu2F8", "space_group": "I422", "property": "Pockels effect", "method": {"name": "r²SCAN perturbation theory for χ⁽²⁾, the Raman tensors, the Born charges and the vibrations at Γ, in a clamped cell at 0 K and at low optical frequency", "program": "The DFT code, with our own scripts for combining those by Veithen, Gonze and Ghosez's formula", "known_error": "In our tests on ten bulk crystals with gaps over 1.5 eV in r²SCAN, a main entry was typically 16% from the measured one and 0.6 to 1.3 times it, but three or four times off against films of AlN and GaN, and other entries were rougher."}, "notes": ["r is in Voigt's notation, with x, y and z along a, b and c. Symmetry gives the entries that aren't listed, and all change sign in the inverted crystal.", "Each largest value is over all polarisations of the light and directions of the field. The field's sense, which isn't given, is the one that makes r positive, and its parts' signs follow that.", "A field E changes the refractive index n by −n³rE/2.", "Copper's filled 3d levels lie too high in r²SCAN, which often makes the gap far too narrow, so the electrons' response may be several times too large.", "The remaining notes are on the crystal's structure and ground state.", "In our tests on oxides and fluorides of Cu or Ag that is beyond divalent, the gap in r²SCAN was typically 45 to 65% narrower than HSE06's, which may itself be too wide."], "values": {"largest_r_pm_per_V": 0.84, "largest_n3r_pm_per_V": 3.7, "largest_n3r_over_the_permittivity_along_the_field_pm_per_V": 0.74, "of_the_largest_r": {"light_polarised": "at θ = 45° from z, at any φ", "field": "at θ = 90° from z and at the light's φ plus 90°", "electrons_part_pm_per_V": 0.0, "ions_part_pm_per_V": 0.84, "clamped_permittivity_along_the_field": 5.0, "vibrations_that_give_most": [{"frequency_cm-1": 210, "part_pm_per_V": 0.82, "kinetic_energy": "69% on Ca, 21% on Cu and 11% on F"}, {"frequency_cm-1": 187, "part_pm_per_V": 0.35, "kinetic_energy": "92% on F"}, {"frequency_cm-1": 131, "part_pm_per_V": -0.26, "kinetic_energy": "60% on Cu and 38% on F"}]}, "r_pm_per_V": {"r41": -0.84}, "electrons_parts_pm_per_V": {"r41": 0.0}, "ions_parts_pm_per_V": {"r41": -0.84}, "refractive_indices_for_light_polarised": {"across c": 1.598, "along c": 1.676}}, "structure": {"cell": {"a": 5.328, "c": 10.213}, "sites": [["Ca", "2a", 0, 0, 0], ["Cu", "4d", 0, 0.5, 0.25], ["F", "16k", 0.1607, 0.327, 0.8698]], "relaxed_in": "r²SCAN", "starting_structure": "a calculated one from the Alexandria database"}, "ground_state": {"method": "r²SCAN", "program": "dft", "energy_above_hull_meV_per_atom": 75, "magnetic_order": "none"}, "notes_on_the_results": {"notes": ["The electrons' response keeps r²SCAN's own gap, which is about 1.8 eV on its k-mesh, though a mesh can miss the band edges. The cell is clamped, as above its acoustic resonances, so the part that a piezoelectric strain adds is left out.", "The product n³r is largest for about the same light and field as r.", "The ratio of n³r to the clamped permittivity along the field is largest for about the same light and field as r.", "The remaining notes are on the crystal's structure and ground state.", "The crystal's relaxation began in space group I222 with 11 atoms in the primitive cell, and ended within 0.03 Å of the higher symmetry of space group I422."]}, "run_times": {"this_property": ["r²SCAN DFPT Raman tensors and χ⁽²⁾ with their ground state (11 atoms, 5×5×5 k-mesh, further k-points of its own for the field's response): 40 s on 16 vCPUs (AMD EPYC).", "r²SCAN DFPT Γ-point phonons, permittivity and Born charges with their ground state (11 atoms, 5×5×5 k-mesh, further k-points of its own for the field's response): 28 s on 16 vCPUs (AMD EPYC).", "Together these used 18 vCPU-minutes."]}}